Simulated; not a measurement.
{"formula": "Na2NiAlF7", "space_group": "Imma", "property": "orbital make-up of the electronic states", "method": {"name": "r²SCAN+U (U = 2.4 eV on Ni), with Löwdin's projections of the states", "program": "our DFT code", "known_error": "In our tests on eleven compounds of Cr to Ni, VASP's U, which acts on other orbitals than our DFT code's, gave the d states 1 to 9 points more of the valence edge, in one made the lowest empty state another band's, and moved the d states' centre up by up to 0.4 eV and the anion's p down by up to 0.6 in the five where those were compared, while another choice of orbitals often changes a share by 10 to 60% of itself."}, "notes": ["Our DFT code projects the states on free atoms' orbitals, made orthogonal by Löwdin's method, and our own script averages over energy, so counts and shares are approximate.", "A shell's centre is the mean energy of the middle 80% of its filled states, over all its element's atoms, and its marks are the means around their 10% and 90% points. Its count includes its share of the bonds, so a formally empty shell has one too.", "What a shell has below the lowest energy that is counted, as in the 2s bands of N, O and F, is left out, so its count can be short.", "Energies are from the valence-band top, and states are counted down to −12 eV. A shell may have gaps between its marks, so its centre is a mean and needn't be a level. Weight in a distant band can pull a mark far out, and the centre too.", "The U lowers the filled states of the shell that it acts on and raises the empty ones, so these figures depend on its size.", "The shares of the highest filled and the lowest empty state are means over any states that are degenerate with them. Those within 0.3 eV can differ, since a flatter band nearby can outweigh that state.", "The rest of the states lies in shells that aren't named, such as most elements' outer s, or in no orbital, as between the atoms. Most metals' empty p shells aren't projected on, so their neighbours' counts and shares take in part of that weight.", "The remaining notes are on the crystal's structure and ground state.", "In our tests on five chlorides and bromides, the gap in r²SCAN with a U was up to 1.5 eV too narrow. We have tested no fluoride, whose gap may be several eV too narrow.", "r²SCAN+U can choose the wrong magnetic order, or give one to a crystal that really has none."], "values": {"filled_shells": {"Ni 3d": {"electrons_per_atom": 8.1, "centre_eV": -1.56, "lower_mark_eV": -4.8, "upper_mark_eV": -0.3}, "Al 3p": {"electrons_per_atom": 0.5, "centre_eV": -4.57, "lower_mark_eV": -5.7, "upper_mark_eV": -2.9}, "F 2p": {"electrons_per_atom": 5.7, "centre_eV": -3.26, "lower_mark_eV": -5.3, "upper_mark_eV": -1.8}}, "shares_within_0.3_eV_of_the_valence_band_top_percent": {"Ni 3d": 69, "F 2p": 30, "the rest": 1}, "shares_within_0.3_eV_of_the_conduction_band_bottom_percent": {"Ni 3d": 89, "F 2p": 8, "the rest": 3}, "shares_of_the_highest_filled_state_percent": {"Ni 3d": 61, "F 2p": 37, "the rest": 1}, "shares_of_the_lowest_empty_state_percent": {"Ni 3d": 89, "F 2p": 7, "Al 3p": 1, "the rest": 3}}, "structure": {"cell": {"a": 7.029, "b": 10.033, "c": 7.324}, "sites": [["Na", "4a", 0, 0, 0], ["Na", "4c", 0.25, 0.25, 0.25], ["Ni", "4d", 0.25, 0.25, 0.75], ["Al", "4b", 0, 0, 0.5], ["F", "4e", 0, 0.25, 0.8735], ["F", "8h", 0, 0.084, 0.2781], ["F", "16j", 0.187, 0.1124, 0.5651]], "relaxed_in": "r²SCAN+U (U = 2.4 eV on Ni)", "starting_structure": "a calculated one from the Materials Project"}, "ground_state": {"method": "r²SCAN+U", "program": "our DFT code", "energy_above_hull_meV_per_atom": 4, "magnetic_order": "antiferromagnetic"}, "run_times": {"this_property": ["Our DFT code, r²SCAN+U single point with density of states (22 atoms, 5×5×5 k-mesh, 10×10×10 k-mesh for the density of states, spin-polarised): 1.7 min on 16 vCPUs (AMD EPYC)."]}}